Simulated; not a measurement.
{"material": "amorphous B₄₅Zn₂₂Al₁₇Ca₁₆ oxide", "nominal_atomic_percent": {"Al": 7.36, "B": 19.48, "Ca": 6.93, "O": 56.71, "Zn": 9.52}, "how_its_cells_were_made": "The learned potential PET-MAD-S 1.6 cooled 6 melts of about 100 atoms (starting temperature 2600 to 3400 K) at 71 to 94 K/ps, with its pressure corrected to DFT's, to 45% of their starting temperature, and then to 300 K in a few ps. VASP, in r²SCAN+rVV10 without spin, then relaxed each glass's atoms and volume at 0 K. Springs kept the hot anions from pairing. So fast a quench leaves more disorder than a real glass has, and the composition may really crystallise or unmix.", "cell": "Number 2 of 6. One cell's values scatter about the glass's.", "atoms_in_the_cell": {"Al": 7, "B": 19, "Ca": 7, "O": 56, "Zn": 10}, "structure": {"method": "A learned potential's quench, last relaxed in r²SCAN+rVV10 by our DFT code.", "cubic_cell_side_angstrom": 10.76, "positions_angstrom": {"Al": [[10.49, 9.82, 6.34], [2.49, 10.35, 7.25], [6.69, 1.79, 5.9], [8.89, 7.12, 5.53], [4.21, 3.1, 10.27], [2.04, 5.22, 9.62], [8.47, 1.76, 3.49]], "B": [[8.11, 5.83, 0.06], [9.96, 5.39, 3.53], [7.77, 9.78, 2.69], [4.93, 3.01, 7.4], [3.56, 6.17, 1.08], [9.76, 10.02, 9.02], [10.24, 5.05, 10.0], [5.57, 9.71, 10.71], [3.86, 5.25, 7.65], [3.51, 9.72, 1.17], [8.98, 2.19, 10.38], [9.46, 5.45, 7.68], [7.75, 4.3, 2.47], [5.91, 5.15, 0.86], [4.88, 9.0, 7.07], [2.63, 1.17, 0.75], [0.08, 0.52, 4.12], [4.27, 1.08, 5.86], [3.5, 6.5, 3.55]], "Ca": [[4.63, 7.52, 9.31], [2.68, 9.16, 4.47], [10.75, 0.01, 1.49], [0.2, 3.38, 1.81], [9.76, 2.16, 6.93], [6.24, 1.74, 1.31], [1.31, 5.38, 5.85]], "O": [[9.07, 4.67, 2.7], [6.81, 5.53, 10.4], [9.53, 6.69, 3.89], [9.39, 1.91, 0.88], [9.87, 6.07, 6.53], [3.78, 9.3, 7.86], [1.45, 1.84, 0.65], [2.97, 6.04, 2.29], [2.67, 6.76, 4.56], [2.67, 5.84, 8.04], [6.22, 0.1, 10.47], [4.86, 6.76, 3.58], [5.28, 3.9, 0.66], [0.62, 4.87, 10.68], [5.06, 5.86, 7.79], [3.13, 0.34, 5.73], [0.35, 4.83, 3.79], [9.83, 2.33, 9.31], [8.18, 2.18, 5.13], [2.0, 0.88, 8.33], [4.96, 6.27, 0.95], [6.23, 8.57, 0.29], [4.4, 1.7, 7.12], [2.46, 10.61, 1.17], [6.13, 3.33, 6.66], [2.91, 6.34, 10.66], [4.18, 9.6, 10.7], [7.45, 3.0, 2.68], [0.83, 10.32, 3.56], [2.75, 3.65, 9.59], [10.02, 10.65, 7.82], [3.88, 1.68, 0.53], [3.88, 9.07, 2.27], [5.29, 1.22, 4.98], [10.37, 5.57, 8.74], [8.56, 6.97, 0.59], [8.27, 4.8, 7.79], [9.08, 8.79, 5.98], [8.82, 9.41, 1.84], [10.23, 1.51, 3.28], [7.05, 8.68, 3.17], [0.76, 3.49, 6.83], [4.78, 8.96, 5.71], [6.03, 8.66, 7.77], [7.6, 2.35, 10.14], [3.82, 3.96, 7.13], [10.52, 10.25, 10.11], [10.47, 0.54, 5.42], [7.52, 0.33, 2.95], [6.88, 5.23, 1.98], [7.25, 6.58, 5.53], [9.0, 4.8, 10.55], [1.34, 9.24, 6.48], [5.33, 2.96, 8.87], [7.2, 0.71, 7.22], [8.65, 9.21, 9.03]], "Zn": [[8.49, 7.42, 2.45], [2.19, 2.7, 7.69], [8.15, 8.83, 0.02], [5.88, 7.7, 4.92], [6.53, 1.15, 8.9], [5.47, 7.91, 2.1], [0.65, 1.24, 9.59], [7.67, 9.54, 7.3], [7.14, 3.96, 9.17], [6.6, 5.23, 6.67]]}}, "density": {"method": "The volume that VASP's r²SCAN+rVV10 gave after the learned potential's quench.", "known_error": "It was 4% from the measured density (root mean square) in 45 oxide glasses and dense films.", "g_per_cm3": 2.97}, "thermal_conductivity": {"method": "Calculated by the harmonic theory of Allen and Feldman, in r²SCAN+rVV10 without spin, by our plane-wave PAW DFT code. That relaxed the cell's atoms again at its volume, to 0.003 eV/Å, and found its force constants by perturbation theory, at 500 eV and Γ. They were interpolated to 4×4×4 wavevectors, with the long-ranged forces of the Born charges. A mode's diffusivity sums its couplings to the others by the heat flux, and we gave that sum's delta function a Gaussian's standard deviation of 1.4 meV, which is four spacings of the lower half of the modes. The modes have Bose–Einstein statistics, and the structure is frozen at every temperature. Anharmonicity, the long free paths of sound waves, any electrons' heat and a film's interfaces are left out.", "known_error": "It usually reads low, and it failed its check on films. For about 55 bulk oxide glasses at room temperature, it gave a median 0.8 of the measured value, and 0.65 to 1.1 for eight in ten. About a quarter of those were measured as diffusivities, which we multiplied by our own heat capacities. For 19 oxide and nitride films the median was 0.8 too, but that range was 0.5 to 1.6, and it predicted the changes between one laboratory's films no better than assuming none. In–Zn and In–Ga–Zn oxides read 0.45 to 0.75, and no oxide of Hf or Zr could be checked. Other temperatures are nearly unchecked, and the cold values can be much lower still, as Si₃N₄'s was at 100 K.", "at_300_k_w_per_m_k": 0.633, "along_x_y_and_z_at_300_k_w_per_m_k": [0.671, 0.587, 0.64], "by_temperature_w_per_m_k": {"100 K": 0.367, "150 K": 0.481, "200 K": 0.552, "250 K": 0.599, "300 K": 0.633, "400 K": 0.678, "500 K": 0.707, "600 K": 0.727}}, "dielectric_response": {"method": "Perturbation theory in r²SCAN+rVV10 by our DFT code, on a shifted 2×2×2 mesh, with the ions' part from the harmonic modes at Γ. One soft mode can dominate that part in a cell.", "known_error": "These weren't themselves checked against measurements. In 356 oxide cells both constants were a median 2% above those of a method in VASP, whose static constant erred by about 25% against measured oxides. That one was 1.6 to 1.8 times too high for five of nine films with much La or Zr, and only 0.4 to 0.6 of the four highest measured constants, those of Nb₂O₅, SrTa₂O₆, LaLuO₃ and a bismuth borate.", "electronic_dielectric_constant": 2.63, "static_dielectric_constant": 7.03, "mean_born_charges_e": {"Al": 2.65, "B": 2.09, "Ca": 2.38, "O": -1.69, "Zn": 1.99}}, "run_times": ["r²SCAN+rVV10 relaxation, perturbation theory with a field and Allen–Feldman sums in our DFT code (99 atoms): 429 s on 16 vCPUs (AMD EPYC)."]}